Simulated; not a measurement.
{"formula": "Hg2PdNpO6", "space_group": "C2/m", "property": "Bader charges", "method": {"name": "r²SCAN+U (U = 1 eV on Np), with Bader's analysis of the density", "program": "our DFT code", "known_error": "In our tests on over 100 crystals, our DFT code's and VASP's mean charges of an element differed by 0.01 e in the median, and by about 0.3 e at most, in perchlorates, where our DFT code's match a calculation with all the electrons."}, "notes": ["A Bader charge is not an oxidation state: in a salt it's usually smaller, and in an alloy it also counts how the atoms share the space.", "Our own script averages the atoms' charges, and gives any maximum of the density on a bond between two like atoms of a non-metal or metalloid to those atoms.", "The values leave out spin–orbit coupling.", "The remaining notes are on the crystal's structure and ground state.", "The ground state's moments on neptunium are the spins alone, without the orbital moments that spin–orbit coupling brings. The real moments on neptunium, and their order, may be quite different, or they may vanish.", "r²SCAN+U can choose the wrong magnetic order, or give one to a crystal that really has none."], "caution": "The crystal's structure or ground state is in some doubt; see the notes after the results.", "values": {"mean_charges_e": {"Hg": 1.08, "Pd": 0.99, "Np": 2.82, "O": -0.99}, "mean_basin_volumes_Å3": {"Hg": 18.4, "Pd": 15.6, "Np": 14.0, "O": 12.1}}, "structure": {"cell": {"a": 10.754, "b": 5.7, "c": 4.883, "beta": 111.75}, "sites": [["Hg", "4i", 0.2161, 0, 0.7022], ["Pd", "2a", 0, 0, 0], ["Np", "2d", 0, 0.5, 0.5], ["O", "4i", 0.3343, 0, 0.1651], ["O", "8j", 0.09, 0.2339, 0.3149]], "relaxed_in": "r²SCAN+U (U = 1 eV on Np)", "starting_structure": "a calculated one from the Alexandria database"}, "ground_state": {"method": "r²SCAN+U", "program": "our DFT code", "energy_above_hull_meV_per_atom": 61, "magnetic_order": "antiferromagnetic", "kind_of_order_is_decided_in_this_method": false}, "notes_on_the_results": {"notes": ["The remaining notes are on the crystal's structure and ground state.", "The magnetic order is undecided, since the lowest states are too close to rank with confidence.", "The gap depends on the order: in r²SCAN+U and on the same k-points, another state, with a net moment of 1.0 μB per formula unit, has a gap that is 0.09 eV narrower."]}, "run_times": {"this_property": ["Our DFT code, r²SCAN+U single point with Bader charges (20 atoms, 168 k-points, spin-polarised): 2.0 min on 16 vCPUs (Intel Xeon)."]}}